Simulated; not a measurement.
{"formula": "La2Si2O7", "space_group": "P2_1/c", "property": "core-level shift in X-ray photoemission", "of": {"line": "Si 2p", "reference": "silicon, in space group 227"}, "method": {"name": "r²SCAN without spin–orbit coupling, with a core electron taken out of one atom in a supercell of 88 atoms, and the valence electrons relaxed (ΔSCF). Our own script subtracts the reference crystal's result", "program": "VASP 6.6.1, with our DFT code and pydefect 0.10.1 for a charged supercell's images", "known_error": "In our tests on 16 lines of oxides with a gap, 11 shifts were 0.4 to 1.5 eV above the measured ones, by 1.1 on average, and the others, which were Ti's and those of the narrow-gap Bi₂O₂Se, were up to 0.8 below them."}, "notes": ["The hole leaves the supercell charged. The screening part includes a correction of +0.57 eV for its periodic images, with the electrons' permittivity of 3.2 that our DFT code gives in r²SCAN.", "Where Si is bonded to oxygen or fluorine, as here, its line is less sure than usual. In our tests on oxides, a second code's shifts differed from VASP's by 0.3 to 0.5 eV.", "Counted from the valence band's top, as the known error's measurements of such crystals are too, a shift tells as much of that top as of the atom's charge. Counted from the Fermi level, as most spectra are, the line would lie higher by up to that top's real distance from the conduction band. The top is r²SCAN's, whose error differs between kinds of state, so a small shift between two crystals with unlike tops may be the functional's.", "The reference is counted from its valence band's top, so the shift is higher than it would be from its Fermi level, by up to its gap. The reference's hole is corrected for its periodic images, and that is subtracted with it.", "The sites of Si are numbered as the structure lists them, and a value without a site is the mean over its atoms.", "A positive shift is a higher binding energy than the reference's. The initial-state part is from the level's depth in the ground state, and the screening part is positive where the hole is screened less well than in the reference. Satellites, vibrations and surfaces are left out.", "The level's depth is from the crystal's own cell, and the screening part from two runs of the supercell with the same settings, with the hole and without. There the hole's atom is a species of its own, and the others may have softer PAW files.", "The reference was calculated at its measured structure.", "The remaining notes are on the crystal's structure and ground state.", "The gap in r²SCAN is typically 20 to 30% too narrow, by our tests."], "caution": "The crystal's structure or ground state is in some doubt; see the notes after the results.", "structure": {"cell": {"a": 5.444, "b": 8.794, "c": 14.23, "beta": 112.09}, "sites": [["La", "4e", 0.0201, 0.189, 0.2673], ["La", "4e", 0.346, 0.1097, 0.5891], ["Si", "4e", 0.2945, 0.7431, 0.028], ["Si", "4e", 0.4113, 0.5094, 0.6795], ["O", "4e", 0.0754, 0.6529, 0.0598], ["O", "4e", 0.2277, 0.7339, 0.9077], ["O", "4e", 0.2462, 0.5856, 0.7417], ["O", "4e", 0.2738, 0.035, 0.7538], ["O", "4e", 0.3345, 0.1683, 0.1734], ["O", "4e", 0.3315, 0.5821, 0.5668], ["O", "4e", 0.4294, 0.1445, 0.4208]], "relaxed_in": "r²SCAN", "starting_structure": "a calculated one from the Materials Project"}, "values": {"binding_energy_from_the_valence_band_top_eV": 98.84, "binding_energy_shift_eV": 0.05, "initial_state_part_eV": -2.09, "screening_part_eV": 2.14, "binding_energy_from_the_valence_band_top_by_site_eV": {"Si1": 98.9, "Si2": 98.77}, "binding_energy_shift_by_site_eV": {"Si1": 0.11, "Si2": -0.02}, "initial_state_part_by_site_eV": {"Si1": -2.01, "Si2": -2.17}, "screening_part_by_site_eV": {"Si1": 2.13, "Si2": 2.14}, "counted_from": "the valence band's top", "reference_counted_from": "the valence band's top"}, "ground_state": {"method": "r²SCAN", "program": "our DFT code", "energy_above_hull_meV_per_atom": 5, "magnetic_order": "none"}, "notes_on_the_results": {"notes": ["The remaining notes are on the crystal's structure and ground state.", "The crystal lies 5 meV per atom above another structure of this formula, in space group P4_1."]}, "run_times": {"this_property": ["Our DFT code, r²SCAN DFPT permittivity and Born charges with their ground state (44 atoms, 20 k-points, further k-points of its own for the field's response): 27 s on 16 vCPUs (AMD EPYC).", "Our DFT code, r²SCAN DFPT permittivity and Born charges with their ground state (2 atoms, 9×9×9 k-mesh, further k-points of its own for the field's response): 3 s on 4 vCPUs (AMD EPYC).", "pydefect, image-charge correction, 2 runs: 1 to 2 s each on 4 vCPUs.", "Its runs, timed or not, include those on its reference."]}}